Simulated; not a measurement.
{"formula": "BaNdZn3GaO7", "space_group": "P6_3mc", "property": "piezoelectric response", "method": {"name": "r²SCAN, from the Berry phases and stresses of strained cells, the Born charges and the vibrations at Γ, at 0 K", "program": "our DFT code", "known_error": "In our tests of r²SCAN on three crystals like wurtzite, d₃₃ was 2 to 20% from the measured one, and a soft crystal's coefficients, or those whose electrons' and atoms' parts largely cancel, can be much further off; none of those tests used our PAW files with 4f in the core."}, "notes": ["The remaining notes are on the crystal's structure and ground state.", "Nd is calculated as trivalent, with its 4f electrons held in the core, so their moment and levels are left out. Its PAW file is pslibrary's, regenerated with an added f projector that was set by agreement with VASP.", "The gap in r²SCAN is usually too narrow, but the 4f levels that are left out, above all Pr's and Tb's, can really lie inside a wide gap, and make the real one narrower still."], "values": {"largest_longitudinal_e_C_per_m2": null, "largest_longitudinal_d_pC_per_N": null, "largest_shear_d_pC_per_N": null, "size_of_hydrostatic_d_pC_per_N": null, "largest_longitudinal_g_mV_m_per_N": null, "largest_thickness_coupling_k2_percent": null, "largest_shear_thickness_coupling_k2_percent": null, "largest_clamped_film_e31f_C_per_m2": null, "largest_harvesting_figure_GPa": null, "e_C_per_m2": null, "d_pC_per_N": null}, "structure": {"cell": {"a": 6.419, "c": 10.514}, "sites": [["Ba", "2b", "1/3", "2/3", 0], ["Nd", "2b", "1/3", "2/3", 0.3438], ["Zn", "6c", 0.1692, 0.8308, 0.6562], ["Ga", "2a", 0, 0, 0.4068], ["O", "2a", 0, 0, 0.2282], ["O", "6c", 0.1549, 0.8451, 0.4673], ["O", "6c", 0.4945, 0.5055, 0.199]], "relaxed_in": "r²SCAN", "starting_structure": "a calculated one from the Open Quantum Materials Database"}, "ground_state": {"method": "r²SCAN", "program": "our DFT code", "energy_above_hull_meV_per_atom": 5, "magnetic_order_without_4f_moments": "none"}, "notes_on_the_results": {"notes": ["No reliable coefficients were found. A vibration at Γ is imaginary, at 95i cm⁻¹, so in r²SCAN the crystal would distort, unless zero-point motion or heat holds it. The response to a strain is given only at a minimum. That vibration's kinetic energy is 92% O. Moving the atoms along the vibration at 95i cm⁻¹ would lower the space group to P31c."]}, "run_times": {"this_property": ["Our DFT code, r²SCAN DFPT Γ-point phonons, permittivity and Born charges with their ground state (26 atoms, 75 k-points, 144-point k-mesh for the field's response in a reduced basis): 38 min on 16 vCPUs (Intel Xeon)."]}}